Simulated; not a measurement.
{"formula": "RbLaW2O8", "space_group": "C2/m", "property": "point defect", "of": {"defect": "Mg on La's site"}, "method": {"name": "HSE06 supercell at one k-point, with the atoms held where r²SCAN left them after a search in PBEsol, and corrected for its size", "program": "VASP 6.6.1, with our DFT code for the band gap and the permittivities, and pydefect 0.10.1 for the correction"}, "notes": ["Charges from +3 to −1 were calculated, in a supercell of 96 atoms whose images lie 10.9 Å apart. There, at one mean-value k-point, away from Γ, VASP relaxed 16 defect structures with PBEsol, and then, with r²SCAN, the best at each charge that the defect held. A relaxation stops, often at its first step in the second functional, once it is predicted to gain under 4 meV more in the first or 8 meV in the second, and that gain is counted. One that runs out of steps may have up to 50 meV left. The size correction (after Kumagai and Oba) uses a static permittivity of 12.3 to 14.2 by axis.", "This Mg has no valence electron left to give once the defect's charge is −1, so at +3 the further holes are on the host's atoms. Only the nearest neighbours are listed, so longer bonds may be left out.", "The remaining notes are on the crystal's structure and ground state.", "In a wide-gap oxide of Ti, V, Nb, Ta, Mo or W, the gap in r²SCAN is typically 0 to 15% below the measured edge of absorption, by our tests."], "caution": "Some of these results are doubtful; see the notes after them.", "values": {"host_band_gap_eV": 5.2, "stable_charges": null, "transition_levels": [{"charges": "+3/+2", "above_valence_band_eV": 0.01, "below_conduction_band_eV": 5.19}, {"charges": "+2/-1", "above_valence_band_eV": null, "below_conduction_band_eV": null}]}, "structure": {"cell": {"a": 10.39, "b": 10.941, "c": 7.682, "beta": 126.03}, "sites": [["Rb", "4i", 0.1853, 0, 0.5322], ["La", "4g", 0, 0.1973, 0], ["W", "4h", 0, 0.3369, 0.5], ["W", "4i", 0.3024, 0, 0.0672], ["O", "4i", 0.0836, 0, 0.9084], ["O", "4i", 0.4859, 0, 0.6547], ["O", "8j", 0.0438, 0.2389, 0.3571], ["O", "8j", 0.1667, 0.3745, 0.0519], ["O", "8j", 0.2154, 0.3743, 0.7307]], "relaxed_in": "r²SCAN", "starting_structure": "a measured one from the Crystallography Open Database"}, "ground_state": {"method": "r²SCAN", "program": "our DFT code", "energy_above_hull_meV_per_atom": 0, "magnetic_order": "none"}, "notes_on_the_results": {"notes": ["VASP then ran HSE06 on five of the defect's structures and on the perfect cell, with the atoms held. Those are the states that were stable in r²SCAN or might become so, and the hybrid hasn't tested any other charge. The valence-band top is the perfect cell's highest level, moved by r²SCAN's step from its k-point to the true top, and the gap of 5.2 eV is HSE06's by our DFT code. These values leave out spin–orbit coupling, which narrows the ground state's gap by 0.08 eV.", "The study in r²SCAN has these doubts. The closed shell at a charge of +1 came out unstable beside a stable open one, from whose structure it wasn't started. So a lower form or spin of it may have been missed, and its energy and levels aren't settled. The hybrid ran only on its structures, so a level beside a charge of +1 isn't settled here either.", "As the Fermi level rises through the gap, the defect's charge seems to go from +3 to +2, then −1. (+3/+2) lies 0.01 eV above the valence-band top and 5.19 eV below the conduction-band bottom. (+2/−1) isn't settled, and came out 1.40 eV above the valence-band top and 3.80 eV below the conduction-band bottom. It takes more than one electron at once (negative U), and there the charge +1 lies 0.76 eV higher and 0 lies 0.43 eV higher.", "Counting from the valence-band top, the study from r²SCAN's energies, in the same gap, has (+3/+2) at 0.14 eV; (+2/−1) at 1.27 eV. Not all of that study's levels are settled.", "At a charge of −1, it has 5 O at 1.99 to 2.52 Å, where La had 8 O at 2.47 to 2.57 Å (of which 3 O are now 3.07 to 3.19 Å away), and lies 0.6 Å off the site. At a charge of +2, with one unpaired electron and 91% of the atoms' spin on two O, it has 5 O at 2.03 to 2.22 Å, where La had 8 O at 2.47 to 2.57 Å (of which 3 O are now 2.75 to 3.31 Å away), and lies 0.8 Å off the site, and one O atom has moved 1.9 Å off its site, and two O have formed a bond of 1.35 Å. At a charge of +3, it has 5 O at 2.02 to 2.18 Å, where La had 8 O at 2.47 to 2.57 Å (of which 3 O are now 2.72 to 3.30 Å away), and lies 0.9 Å off the site, and one O atom has moved 1.8 Å towards the defect's site, and two O have formed a bond of 1.35 Å.", "At a charge of +2, HSE06 leaves a force of 1.7 eV/Å, net of any in the perfect cell, on an atom, so that state might gain up to some tenths of an eV by relaxing.", "That near the valence-band top, and at so high a charge, (+3/+2) may not lie in the gap at all, given the error of the correction for the cell's size.", "In the study in r²SCAN, the last hole at a charge of +3 is bound hardly more deeply, if at all, than one that traps itself in the perfect crystal, which gains 0.74 eV with its self-interaction avoided. So it may belong or pass to the host, and that charge may not be stable. In such a compound of W, HSE06's gap may be too wide as well as too narrow, and the levels' depths err with it.", "Another form of this crystal is 2 meV per atom lower, so this one may be unstable to a distortion that this supercell can't hold."], "on_the_method": {"known_error": "Only two deep acceptors' levels were checked, which were 0.06 and 0.13 eV deeper than measured."}}, "run_times": {"this_property": ["Our DFT code, r²SCAN single point (24 atoms, 3×3×3 k-mesh): 12 s on 4 vCPUs (Intel Xeon 6975P-C).", "Our DFT code, HSE06 single point with band energies (24 atoms, 16 k-points, bands at 4 k-points): 57 s on 16 vCPUs (AMD EPYC).", "Our DFT code, r²SCAN single point with band energies (24 atoms, 60 k-points, bands at 4 k-points): 9 s on 16 vCPUs (Intel Xeon).", "Our DFT code, r²SCAN DFPT Γ-point phonons, permittivity and Born charges with their ground state (24 atoms, 3×3×3 k-mesh, further k-points of its own for the field's response): 6 s on one H100 GPU.", "pydefect, finite-size charge corrections, 30 runs: 2 to 6 s each on 4 vCPUs, summing to 86 s.", "Its runs, timed or not, include those on the perfect crystal, and the semilocal search for the defect's structures."]}}